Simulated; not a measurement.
{"formula": "CaPdPb", "space_group": "P-62m", "property": "surface energy and work function", "of": {"face": "(1 0 -1 0)", "termination": "Ca, with Pd at 0.44 Å beneath it as cut"}, "method": {"name": "r²SCAN on a slab", "program": "dft", "known_error": "In our r²SCAN tests, work functions were 0.2 eV too low on average and up to 0.7 (37 faces of 16 crystals), and five elements' mean surface energies within 21% of measurement; compounds' are untested."}, "notes": ["The surface stress is rough: in our test on one face of a metal, it went from 0.8 to 1.9 N/m with the mesh and the thickness.", "The cut breaks 13.1 Ca–Pb (3.25 Å), 13.1 Ca–Pd (3.10 Å) and 6.6 Pd–Pb (2.92 Å) bonds per nm², for the two new faces together.", "The slab is bare and stoichiometric. A learned potential (PET-OMat) chose its cut and starting positions, from which r²SCAN relaxed it. A reconstruction may have been missed, and no other thickness was tried.", "The values leave out spin–orbit coupling.", "The remaining notes are on the crystal's structure and ground state.", "A real form can lie above another if it is made at high pressure or temperature. DFT can also misrank two forms, as r²SCAN puts rutile above anatase, and hcp Co above bcc."], "caution": "The crystal's structure or ground state is in some doubt; see the notes after the results.", "values": {"surface_energy_J_per_m2": 0.88, "work_function_eV": 3.18, "tensile_surface_stress_averaged_over_directions_N_per_m": 0.7, "outer_atoms_move_out_from_slab_middle_A": {"Ca": -0.16}}, "structure": {"cell": {"a": 7.925, "c": 3.842}, "sites": [["Ca", "3f", 0.3977, 0, 0], ["Pd", "1a", 0, 0, 0], ["Pd", "2d", "1/3", "2/3", 0.5], ["Pb", "3g", 0.7283, 0, 0.5]], "relaxed_in": "r²SCAN", "starting_structure": "a measured one from the Crystallography Open Database", "slab": {"atoms": 18, "thickness_A": 13.7, "surface_cell": {"a": 3.84, "b": 7.92, "gamma": 90.0}}}, "ground_state": {"method": "r²SCAN", "program": "dft", "energy_above_hull_meV_per_atom": 6, "magnetic_order": "none"}, "notes_on_the_results": {"notes": ["Another cut of this face gives 0.9 J/m².", "The remaining notes are on the crystal's structure and ground state.", "The crystal lies 6 meV per atom above another structure of this formula, one from the Materials Project in space group Pnma."]}, "run_times": {"this_property": ["The learned potential PET-OMat, first guess at the structure, which DFT may not use (9 atoms): 7 s on 4 vCPUs (AMD EPYC).", "The learned potential PET-OMat, screening and relaxations of candidate slabs, 3 runs (at most 112 atoms): from 48 s (1 face) to 2.9 min (10 faces) on 16 vCPUs (Intel Xeon), summing to 4.7 min.", "r²SCAN relaxation in a fixed cell, 6 runs (cell with vacuum): from 48 s (18 atoms, 50 k-points, 4 steps) to 15 min (72 atoms, 15 k-points, 7 steps) on 16 vCPUs (Intel Xeon), summing to 23 min.", "r²SCAN single point, 8 runs: from 49 s (18 atoms, 105 k-points, cell with vacuum) to 6.2 min (72 atoms, 28 k-points, cell with vacuum) on 16 vCPUs (Intel Xeon), summing to 18 min.", "r²SCAN single point, 3 runs (9 atoms): from 3.8 min (1,020 k-points) to 6.0 min (1,176 k-points) on 4 vCPUs (Intel Xeon), summing to 14 min.", "Together these used 13 vCPU-hours.", "These runs were for 6 cuts of its faces together."]}}